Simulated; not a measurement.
{"formula": "CaCo(CO3)2", "space_group": "R-3", "property": "lattice thermal conductivity", "of": {"temperature_K": 600}, "method": {"name": "the phonons' Boltzmann equation with three-phonon, four-phonon and isotope scattering but none by spins, and wave-like tunnelling between branches, on forces from r²SCAN+U", "program": "The DFT code, phono3py 4.13 and FourPhonon 1.3, with our own scripts for the force constants", "known_error": "In our test of r²SCAN near 300 K on 7 crystals with such strongly damped phonons, it was typically a factor of 1.4 from the measured value, and mostly too low. None of those was a metal or a magnet, or held hydrogen."}, "notes": ["The crystal is taken as perfectly ordered, and any mixing of its elements on one kind of site, as in a solid solution, would usually lower the conductivity, and greatly if their masses differ widely.", "The conductivity is a mean over directions, for the perfect lattice as it is at 0 K, whether or not that survives to this temperature.", "The force constants were fitted to the forces in 70 randomly displaced supercells, with Born charges found by perturbation theory with PBEsol+U, on the crystal as relaxed in that, with a U of 3.32 eV on Co.", "The strongest bonds set the cubic forces' share, which says little of a loosely held atom.", "The carriers' medians are weighted by the heat that each mode carries, and that of the free path needn't be the product of the other two. These medians follow whichever modes still carry the heat, so more scattering can raise them.", "Branches are counted from the lowest at each wavevector.", "The phonons' mesh has 1,089 wavevectors, and a listed mode's share of the heat is that of all its equivalent wavevectors together. The modes nearest Γ also stand for the longer waves that the mesh misses, so their shares, and those of the lowest frequencies, depend on the mesh. The four-phonon rates are sampled at random, so the lifetime and share of a mode that is scattered mostly that way can be far off.", "Tunnelling between branches is in the conductivity, and is left out of the shares of the heat and of the medians.", "The heat capacity and the diffusivity too are the vibrations' alone.", "Wavevectors q are in the reciprocal axes of the conventional cell.", "The remaining notes are on the crystal's structure and ground state.", "In our tests on oxides, the gap in r²SCAN with a U missed measured ones by 0.5 eV on average, and was about as often too wide as too narrow.", "r²SCAN+U can choose the wrong magnetic order, or give one to a crystal that really has none."], "caution": "Some of these results are doubtful; see the notes after them.", "values": {"conductivity_W_per_m_K": 2.9, "conductivity_by_axis_W_per_m_K": {"a": 3.1, "b": 3.1, "c": 2.5}, "isotopically_pure_conductivity_W_per_m_K": 2.9, "conductivity_in_100_nm_grains_W_per_m_K": 2.5, "conductivity_by_axis_within_one_100_nm_grain_W_per_m_K": {"a": 2.7, "b": 2.7, "c": 2.1}, "frequency_below_which_heat_is_carried_in_100_nm_grains_cm-1": {"50%": 92, "90%": 228}, "percent_of_heat_by_the_lowest_three_branches_in_100_nm_grains": 73, "lattice_thermal_diffusivity_mm2_per_s": 0.9, "isochoric_heat_capacity_MJ_per_m3_K": 3.19, "heat_carriers": {"median_free_path_nm": 7.8, "median_speed_km_per_s": 3.5, "median_lifetime_ps": 1.9, "percent_of_heat_capacity_that_carries_half_the_heat": 1.0}, "frequency_below_which_heat_is_carried_cm-1": {"50%": 81, "90%": 216}, "percent_of_heat_by_frequency_cm-1": {"0 to 50": 24, "50 to 100": 39, "100 to 150": 17, "150 to 200": 8, "200 to 250": 6, "250 to 300": 2, "over 300": 5}, "percent_of_heat_by_branch": {"1": 23, "2": 29, "3": 25, "4": 3, "5": 2, "6": 3, "7 to 30": 15}, "modes_that_carry_the_most_heat": [{"branch": 3, "at": "q = (1/11, 0, 0)", "equivalent_wavevectors": 6, "frequency_cm-1": 56, "speed_km_per_s": 7.7, "lifetime_ps": 5.4, "percent_of_heat": 5.1}, {"branch": 2, "at": "q = (1/11, 0, 0)", "equivalent_wavevectors": 6, "frequency_cm-1": 32, "speed_km_per_s": 4.9, "lifetime_ps": 12, "percent_of_heat": 4.7}, {"branch": 3, "at": "q = (0, 0, 1/3)", "equivalent_wavevectors": 2, "frequency_cm-1": 41, "speed_km_per_s": 5.8, "lifetime_ps": 21, "percent_of_heat": 4.0}, {"branch": 2, "at": "q = (1/11, 0, 1/3)", "equivalent_wavevectors": 6, "frequency_cm-1": 33, "speed_km_per_s": 3.5, "lifetime_ps": 15, "percent_of_heat": 2.6}, {"branch": 3, "at": "q = (0, 1/11, 1/3)", "equivalent_wavevectors": 6, "frequency_cm-1": 64, "speed_km_per_s": 6.5, "lifetime_ps": 4.2, "percent_of_heat": 2.5}, {"branch": 1, "at": "q = (1/11, 0, 0)", "equivalent_wavevectors": 6, "frequency_cm-1": 22, "speed_km_per_s": 3.9, "lifetime_ps": 8.5, "percent_of_heat": 2.1}, {"branch": 1, "at": "q = (0, 1/11, 1/3)", "equivalent_wavevectors": 6, "frequency_cm-1": 36, "speed_km_per_s": 3.9, "lifetime_ps": 9.3, "percent_of_heat": 2.0}, {"branch": 3, "at": "q = (1/11, 0, 1/3)", "equivalent_wavevectors": 6, "frequency_cm-1": 73, "speed_km_per_s": 7.2, "lifetime_ps": 2.5, "percent_of_heat": 1.8}], "heat_capacity_weighted_anharmonic_linewidth_percent_of_frequency": 4.3, "that_linewidth_without_four_phonon_scattering_percent": 2.8, "cubic_forces_at_classical_thermal_displacements_percent_of_harmonic": 18, "four_phonon_percent_of_heat_carrying_phonons_scattering": 20, "tunnelling_percent_of_conductivity": 19}, "structure": {"cell": {"a": 4.83, "c": 15.932}, "sites": [["Ca", "3a", 0, 0, 0], ["Co", "3b", 0, 0, 0.5], ["C", "6c", 0, 0, 0.2423], ["O", "18f", 0.0244, 0.2775, 0.2434]], "relaxed_in": "r²SCAN+U (U = 2.3 eV on Co)", "starting_structure": "a calculated one from the Alexandria database"}, "ground_state": {"method": "r²SCAN+U", "program": "dft", "energy_above_hull_meV_per_atom": 3, "magnetic_order": "antiferromagnetic"}, "notes_on_the_results": {"notes": ["The forces are those of the antiferromagnetic state that was calculated, at 0 K. Its spins or orbitals then have less symmetry than the crystal, so the fit averages the force constants over their domains, and misses the harmonic forces by 1.0%. Heat that the spins carry is left out, and so is their scattering of phonons. That scattering would lower the lattice's part, above all where the spins are disordered. In our test at 300 K, MnF₂, MnO and MnTe, and NiO and Fe₂O₃ with a U, came out at 0.7 to 1.4 times their measured conductivities, but Cr₂O₃ at 3.4 times.", "The conductivity would be 35% higher without four-phonon scattering, and unchanged in the relaxation-time approximation.", "Our own correction for the longest sound waves, which phono3py's mesh samples poorly, gives 10% of the conductivity.", "The grains' walls are taken to scatter every phonon. The conductivity in grains includes 0.56 W/(m K) of tunnelling, which was calculated again with the walls' scattering added to the modes' widths. The values by axis within one grain include tunnelling.", "Tunnelling isn't calculated again for the mean values without four-phonon scattering and with one isotope of each element, but is held at 0.56 W/(m K).", "By the fitted force constants, the lowest optical mode at Γ is 144 cm⁻¹, with 63% of its kinetic energy on O and 30% on Ca; and the lowest mode of the waves that double the cell, at q = (0, 1/2, 1), is 78 cm⁻¹, with 36% of its kinetic energy on Co, 31% on O and 28% on Ca. A mode can be low because its atoms are heavy, so these shares needn't show which atom is held most loosely.", "At 600 K its phonons are strongly damped. Heat then also shifts their frequencies, which is left out, and can change the value by a third or more.", "A separate calculation of its harmonic spectrum, by frozen waves, found no imaginary mode at its own wavevectors."]}, "run_times": {"this_property": ["Drawing of randomly displaced supercells: 2 s on 4 vCPUs (AMD EPYC).", "r²SCAN+U single point, 74 runs (spin-polarised): from 19 s (60 atoms, 6 k-points) to 11 min (100 atoms, 2×2×2 k-mesh) on 16 vCPUs (AMD EPYC), summing to 92 min.", "PBEsol+U single point, 4 runs (20 atoms, spin-polarised): from 9 s (24 k-points, light settings) to 17 s (40 k-points) on 4 vCPUs (AMD EPYC), summing to 53 s.", "PBEsol+U single point (20 atoms, 192 k-points, spin-polarised): 21 s on 16 vCPUs (AMD EPYC).", "PBEsol+U search for the lowest filling of the orbitals, 2 runs (20 atoms, 18 k-points, spin-polarised, light settings): 8 to 9 s each on 4 vCPUs (AMD EPYC).", "PBEsol+U relaxation (20 atoms, 40 k-points, spin-polarised, 6 steps): 16 s on 16 vCPUs (AMD EPYC).", "PBEsol+U single point with band energies, 3 runs (20 atoms, 192 k-points, spin-polarised): from 19 s (bands at 15 k-points) to 34 s (bands at 186 k-points) on 16 vCPUs (AMD EPYC), summing to 78 s.", "PBEsol+U DFPT permittivity and Born charges with their ground state (20 atoms, 80 k-points, further k-points of its own for the field's response, spin-polarised): 1.9 min on 16 vCPUs (AMD EPYC).", "phono3py and FourPhonon, phonon Boltzmann transport with three-phonon scattering and randomly sampled four-phonon processes, after a fit of force constants to given forces (10 atoms, 1,089 three-phonon q-points): 4.7 min on 16 vCPUs (AMD EPYC).", "Together these used 27 vCPU-hours."]}}